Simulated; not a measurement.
{"formula": "C17H20F2N4O3S", "space_group": "P1", "property": "Bader charges", "method": {"name": "r²SCAN+rVV10, with Bader's analysis of the density", "program": "our DFT code", "known_error": "In our tests on over 100 crystals, our DFT code's and VASP's mean charges of an element differed by 0.01 e in the median, and by about 0.3 e at most, in perchlorates, where our DFT code's match a calculation with all the electrons."}, "notes": ["Sites are numbered by element in the order of the structure's list, and are given only where an element's atoms differ by 0.05 e or more.", "A Bader charge is not an oxidation state: in a salt it's usually smaller, and in an alloy it also counts how the atoms share the space.", "Our own script averages the atoms' charges, and gives any maximum of the density on a bond between two like atoms of a non-metal or metalloid to those atoms.", "The remaining notes are on the crystal's structure and ground state.", "In a crystal of molecules, the gap in r²SCAN+rVV10 was typically 35 to 45% narrower than by G₀W₀ in our tests."], "structure": {"cell": {"a": 5.895, "b": 6.609, "c": 11.601, "alpha": 90.75, "beta": 87.62, "gamma": 66.5}, "sites": [["C", "1a", 0, 0, 0], ["C", "1a", 0.014, 0.6205, 0.1362], ["C", "1a", 0.0721, 0.2619, 0.2635], ["C", "1a", 0.0976, 0.2699, 0.7395], ["C", "1a", 0.123, 0.4075, 0.1954], ["C", "1a", 0.1611, 0.5208, 0.6019], ["C", "1a", 0.1668, 0.14, 0.8471], ["C", "1a", 0.1949, 0.7652, 0.9807], ["C", "1a", 0.2129, 0.4064, 0.703], ["C", "1a", 0.3771, 0.3036, 0.1646], ["C", "1a", 0.3774, 0.9102, 0.8202], ["C", "1a", 0.4303, 0.7782, 0.9293], ["C", "1a", 0.4556, 0.4371, 0.083], ["C", "1a", 0.4893, 0.958, 0.4728], ["C", "1a", 0.8731, 0.3613, 0.5666], ["C", "1a", 0.9247, 0.2473, 0.6677], ["C", "1a", 0.9881, 0.4976, 0.5311], ["H", "1a", 0.0631, 0.088, 0.0636], ["H", "1a", 0.124, 0.6817, 0.9167], ["H", "1a", 0.2308, 0.2288, 0.9103], ["H", "1a", 0.2567, 0.6246, 0.5776], ["H", "1a", 0.3055, 0.8281, 0.7573], ["H", "1a", 0.3532, 0.1154, 0.5074], ["H", "1a", 0.4949, 0.3584, -0.0041], ["H", "1a", 0.5017, 0.8586, 0.9936], ["H", "1a", 0.5338, 0.8307, 0.5372], ["H", "1a", 0.5746, 0.6149, 0.9078], ["H", "1a", 0.5709, 0.006, 0.699], ["H", "1a", 0.6212, 0.4594, 0.1078], ["H", "1a", 0.6573, -0.0268, 0.4396], ["H", "1a", 0.683, 0.9852, 0.8264], ["H", "1a", 0.8316, 0.1417, 0.6916], ["H", "1a", 0.8227, 1.0017, 0.0323], ["H", "1a", 0.8981, 0.6084, 0.066], ["H", "1a", 0.8985, 0.7606, 0.1923], ["H", "1a", 0.9063, 0.2624, 0.3065], ["H", "1a", 0.9479, 0.5805, 0.45], ["O", "1a", 0.1253, 0.8707, 0.3947], ["O", "1a", 0.5509, 0.6781, 0.3031], ["O", "1a", 0.9523, 0.1159, 0.8947], ["N", "1a", 0.2369, 0.6502, 0.0888], ["N", "1a", 0.2952, 0.0805, 0.2673], ["N", "1a", 0.4872, 0.1068, 0.208], ["N", "1a", 0.606, 0.9138, 0.7705], ["S", "1a", 0.3617, 0.869, 0.358], ["F", "1a", 0.3875, 0.4267, 0.7689], ["F", "1a", 0.7028, 0.3372, 0.4993]], "relaxed_in": "r²SCAN+rVV10", "starting_structure": "a measured one from the Crystallography Open Database"}, "values": {"mean_charges_e": {"C": 0.25, "H": 0.09, "O": -1.29, "N": -0.97, "S": 3.13, "F": -0.7}, "charges_of_unlike_sites_e": {"C1": 0.48, "C2": 0.34, "C3": 0.34, "C4": 0.03, "C5": -0.01, "C6": 0.03, "C7": 0.52, "C8": 0.39, "C9": 0.46, "C10": 0.56, "C11": 0.41, "C12": 0.0, "C13": 0.34, "C14": -0.21, "C15": 0.46, "C16": 0.03, "C17": 0.01, "H1": 0.03, "H2": 0.0, "H3": 0.02, "H4": 0.09, "H5": 0.01, "H6": 0.1, "H7": 0.03, "H8": 0.01, "H9": 0.09, "H10": 0.04, "H11": 0.35, "H12": 0.06, "H13": 0.13, "H14": 0.39, "H15": 0.09, "H16": 0.04, "H17": 0.01, "H18": 0.09, "H19": 0.16, "H20": 0.11, "O1": -1.38, "O2": -1.36, "O3": -1.12, "N1": -1.03, "N2": -1.0, "N3": -0.75, "N4": -1.1}, "mean_basin_volumes_Å3": {"C": 8.8, "H": 6.0, "O": 16.9, "N": 13.7, "S": 5.7, "F": 14.8}}, "ground_state": {"method": "r²SCAN+rVV10", "program": "our DFT code", "energy_above_hull_meV_per_atom": 305, "magnetic_order": "none"}, "notes_on_the_results": {"notes": ["The remaining notes are on the crystal's structure and ground state.", "Its volume ends 6% smaller than in the measured structure from which it began. The calculation leaves out thermal and zero-point expansion."]}, "run_times": {"this_property": ["Our DFT code, r²SCAN+rVV10 single point with Bader charges (47 atoms, 120 k-points): 85 s on 16 vCPUs (Intel Xeon)."]}}